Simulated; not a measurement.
{"reaction": "PH2(tBu) → PH + isobutane", "what": "Reductive elimination of H–tBu from (tert-butyl)phosphine, in the gas", "ligands": {"tBu": "tert-butyl"}, "about": "Each species is calculated as one uncharged molecule in vacuum, in its lowest form found, whatever its form in a real solid, liquid or vapour. Molecules are chosen to fill series, and some have never been made.", "series": ["Reductive elimination of H–tBu from MH2(tBu), in the gas", "Reductive elimination of H–X from PH2X, in the gas"], "method": {"program": "The DFT code, in Gaussian basis sets, with all electrons and scalar relativity (X2C).", "structures": "Shapes, conformers and spins were searched with the learned potential OrbMol-v2. The lowest few of each spin were then relaxed in PBE0-D3(BJ), which also gave the harmonic vibrations. That used x2c-TZVPPall on C and H, and the energies' basis on other atoms.", "energies": "Single points on those structures, each with a search for lower electronic states, in x2c-TZVPPall (quadruple zeta from K on) with added diffuse functions, and with no counterpoise correction. Open shells are unrestricted, and so is a singlet where that lowers it. Each species has the spin that is lowest in ωB97M-V, which is the main method. ωB97M(2) is a double hybrid.", "CCSD(T)": "On restricted Hartree–Fock orbitals, in x2c-TZVPPall, plus MP2's change on going to x2c-QZVPPall with added diffuse functions. Hf to Hg instead have cc-pwCVTZ-PP and cc-pwCVQZ-PP, with core potentials. The valence is correlated, with any shells just under it, and the rest is frozen. It isn't extrapolated to a complete basis.", "thermal_terms": "An ideal gas at 1 bar, of rigid rotors with PBE0-D3(BJ)'s unscaled harmonic vibrations. The entropy of modes under about 100 cm⁻¹ is damped by Grimme's formula. Only one conformer counts, so entropies and free energies of floppy molecules are rough. All the methods share these terms, and the spin–orbit shift.", "charges_and_bond_orders": "Intrinsic charges and spin populations come from the DFT code's own form of intrinsic atomic orbitals, and bond orders are Wiberg–Mayer indices in similar orbitals.", "spin_orbit_coupling": "Only degenerate radicals' first-order lowering is counted, from their PBE0 orbitals, or for a free atom from the DFT code's built-in PBE atom."}, "check_against_measurements": "This reaction counts as unchecked, as the check had too few cases like it. On 16 measured enthalpies of reductive elimination (of H2, CH4, SiH4 or a halogen, mostly from groups 13 and 14), ωB97M-V is off by a mean of 11 kJ/mol (3.7%), and passes the marks that were set beforehand.", "check_of_the_search": "Of 139 random reactions that were searched again, with 2.5 times the effort and other random starts, 0 of 263 species and 2 of 32 saddles came out over 4 kJ/mol lower. The largest fall in a barrier was 41 kJ/mol (13%). The reaction enthalpies moved by a mean of 0.1 kJ/mol (0.04%). That leaves out 1 whose repeat hadn't ended.", "products_less_reactants": {"enthalpy_at_298_K_kJ_per_mol": {"ωB97M-V": 203.1, "PBE0-D3(BJ)": 194.1, "r²SCAN-D4": 187.4, "ωB97M(2)": 198.3, "CCSD(T)": 189.4}, "agreement": "The 5 values agree on its sign. They span 16 kJ/mol, or 8% of ωB97M-V's.", "its_parts_kJ_per_mol": {"ωB97M-V electronic energy": 205.2, "spin–orbit shift": 0.0, "PBE0-D3(BJ) zero-point energy": -6.1, "heating to 298 K": 4.1}, "PBE0-D3(BJ)_entropy_at_298_K_J_per_mol_K": 148, "ωB97M-V_Gibbs_energy_at_1_bar_kJ_per_mol": {"298 K": 159, "500 K": 130, "700 K": 101}, "D3(BJ)_dispersion's_part_of_PBE0's_value_kJ_per_mol": 12.0}, "barrier": {"path": "One step, in the reactant's spin, in which a hydrogen moves from the centre to the ligand, which leaves. No other mechanism was searched, and one may be faster. No saddle in the product's spin was searched, nor the crossing to it, so the real rate may be higher or lower by powers of ten.", "no_result": "The learned potential OrbMol-v2 found a saddle point, but neither PBE0-D3(BJ) nor ωB97M-V gave one from it that joins these reactants and products. That doesn't show that there is none."}, "species": [{"species": "PH2(tBu)", "name": "(tert-butyl)phosphine", "formula": "C4H11P", "spin": "singlet", "starts_relaxed": {"by the learned potential": 24, "by DFT, until clearly higher": 1}, "in_PBE0-D3(BJ)": {"bonds_to_the_centre": [{"ligand": "H", "count": 2, "distances_Å": {"P–H": 1.422}, "bond_order": 0.98, "relaxed_force_constant_N_per_m": 327, "ligand's_intrinsic_charge_e": -0.02}, {"ligand": "tBu", "count": 1, "distances_Å": {"P–C": 1.873}, "bond_order": 0.95, "relaxed_force_constant_N_per_m": 247, "ligand's_intrinsic_charge_e": -0.12}], "angles_degrees": {"C–P–H": [97], "H–P–H": [93]}, "centre's_charge_e": {"intrinsic": 0.15, "Bader": 1.43}, "dipole_moment_D": 1.31, "highest_filled_level_eV": -7.04, "orbital_gap_eV": 6.76, "zero_point_energy_kJ_per_mol": 365.6, "entropy_at_298_K_J_per_mol_K": 341, "strongest_harmonic_infrared_bands_[cm⁻¹,km/mol]": [[2382, 55], [2392, 66], [3029, 58], [3105, 68], [3122, 57]], "atoms_Å": "P 0.000 0.000 0.000; H -0.574 -0.154 1.292; H 1.182 0.602 0.512; C -0.849 2.626 0.632; C -0.889 1.579 -0.472; C -0.212 2.119 -1.729; C -2.335 1.204 -0.786; H -1.380 3.530 0.316; H -1.325 2.260 1.544; H 0.177 2.906 0.877; H -0.732 3.017 -2.077; H -0.227 1.387 -2.539; H 0.829 2.390 -1.537; H -2.393 0.454 -1.577; H -2.845 0.808 0.095; H -2.886 2.089 -1.119"}}, {"species": "PH", "name": "phosphorus monohydride", "formula": "HP", "spin": "triplet", "⟨S²⟩_in_ωB97M-V": 2.004, "spins_tried": ["singlet", "triplet"], "starts_relaxed": {"by the learned potential": 18, "by DFT, until clearly higher": 2}, "in_PBE0-D3(BJ)": {"bonds_to_the_centre": [{"ligand": "H", "count": 1, "distances_Å": {"P–H": 1.427}, "bond_order": 1.0, "relaxed_force_constant_N_per_m": 323, "ligand's_intrinsic_charge_e": 0.02}], "centre's_charge_e": {"intrinsic": -0.02, "Bader": 0.52}, "centre's_intrinsic_spin_population": 2.04, "dipole_moment_D": 0.44, "highest_filled_level_eV": -7.4, "orbital_gap_eV": 4.52, "zero_point_energy_kJ_per_mol": 14.2, "entropy_at_298_K_J_per_mol_K": 196, "strongest_harmonic_infrared_bands_[cm⁻¹,km/mol]": [[2372, 63]], "atoms_Å": "P 0.000 0.000 0.000; H -0.622 0.498 1.184"}}, {"species": "isobutane", "name": "isobutane", "formula": "C4H10", "smiles": "CC(C)C", "spin": "singlet"}], "run_times": ["search over shapes, conformers and spins, with the learned potential OrbMol-v2, 3 runs (2 to 16 atoms): 19 to 26 s each on 4 vCPUs (AMD EPYC).", "PBE0-D3(BJ) relaxations and vibrations, in the DFT code, 3 runs (2 to 16 atoms): 7 to 125 s each on 4 vCPUs (AMD EPYC).", "single points in four functionals, with PBE0's charges and bond orders, in the DFT code, 3 runs (2 to 16 atoms): 8 to 114 s each on 4 vCPUs (AMD EPYC).", "CCSD(T) in a triple-zeta basis, and MP2 in a quadruple-zeta one, in the DFT code, 2 runs (14 to 16 atoms): 26 to 50 s each on 16 vCPUs (AMD EPYC).", "CCSD(T) in a triple-zeta basis, and MP2 in a quadruple-zeta one, in the DFT code (2 atoms): 4 s on 4 vCPUs (AMD EPYC).", "search for the saddle point, with the learned potential OrbMol-v2 (16 atoms): 241 s on 4 vCPUs (AMD EPYC).", "PBE0-D3(BJ) saddle search and vibrations, in the DFT code (16 atoms): 1,373 s on 4 vCPUs (AMD EPYC).", "ωB97M-V saddle search, relaxations and vibrations, in the DFT code (16 atoms): 236 s on 8 vCPUs (AMD EPYC)."]}